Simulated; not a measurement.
{"formula": "C10H16Ag2I4N4", "space_group": "P-1", "property": "Seebeck coefficient against doping and temperature", "of": {"carriers": "holes"}, "method": {"name": "Boltzmann equation at a constant relaxation time, on r²SCAN's bands with spin–orbit coupling and without rVV10", "program": "The DFT code and BoltzTraP2 26.3.1", "known_error": "In our only tests with gaps over 1 eV in r²SCAN, on three oxides and TiCoSb, whose gaps reach 2.2 eV, it fell short of all 14 measured coefficients, typically by a third. Our checks add no k-points between the lines that a note describes, so a value can occasionally be off by several times what they show, above all where many bands cross near an edge, as in a supercell."}, "notes": ["Each mass is that of one parabolic band with as many holes and the same conductivity or Seebeck coefficient.", "While one sign of carrier conducts, the coefficient depends on how the relaxation time changes with energy, and not on its length. The second set of values has scattering in proportion to the density of states, which in doped crystals missed measurements by more, nearly always falling short, and sometimes had the wrong sign.", "The highest power factor is sought among the dopings of 10¹⁷ to 10²¹ per cm³ that give the coefficient the carriers' own sign, and leave the Fermi level within 0.5 eV of the gap.", "Doping only moves the Fermi level in the static crystal's bands, which is crude at 10²¹ per cm³. Phonon drag and polarons are left out, and whether the crystal can be so doped or so heated isn't calculated.", "The remaining notes are on the crystal's structure and ground state.", "r²SCAN+rVV10 puts Cu's and Ag's filled d levels too high, so such a compound's gap is typically 0.6 to 1.1 eV too narrow, and can close.", "With spin–orbit coupling a gap in r²SCAN+rVV10 is usually too narrow, so it needn't be nearer the real one than the gap without."], "caution": "Some of these results are doubtful; see the notes after them.", "structure": {"cell": {"a": 7.045, "b": 7.392, "c": 9.676, "alpha": 87.63, "beta": 86.63, "gamma": 70.91}, "sites": [["Ag", "2i", 0.2048, 0.0095, 0.4969], ["C", "2i", 0.1707, 0.5677, 0.3369], ["C", "2i", 0.2106, 0.5375, 0.0791], ["C", "2i", 0.3142, 0.3983, 0.9898], ["C", "2i", 0.3957, 0.2936, 0.2028], ["C", "2i", 0.4386, 0.9356, 0.9837], ["N", "2i", 0.2643, 0.4699, 0.2104], ["N", "2i", 0.4292, 0.2472, 0.0691], ["H", "2i", 0.0431, 0.5206, 0.3697], ["H", "2i", 0.105, 0.6781, 0.0606], ["H", "2i", 0.1188, 0.721, 0.3141], ["H", "2i", 0.2796, 0.5342, 0.4168], ["H", "2i", 0.3189, 0.3937, 0.8783], ["H", "2i", 0.3316, 0.0021, 0.9046], ["H", "2i", 0.3574, 0.9076, 0.0774], ["H", "2i", 0.4632, 0.203, 0.2892], ["I", "2i", 0.0465, 0.8424, 0.7307], ["I", "2i", 0.4166, 0.2292, 0.6251]], "relaxed_in": "r²SCAN+rVV10", "starting_structure": "a measured one from the Crystallography Open Database"}, "values": {"net_doping_per_cm3": [1e+18, 1e+19, 1e+20, 1e+21], "seebeck_coefficient_microvolt_per_K": {"300 K": [624, 425, 229, 52], "600 K": [679, 481, 282, 83], "900 K": [708, 510, 311, 109]}, "seebeck_coefficient_with_scattering_by_density_of_states_microvolt_per_K": {"300 K": [598, 400, 205, 25], "600 K": [654, 456, 257, 55], "900 K": [685, 486, 287, 85]}, "seebeck_coefficient_by_axis_microvolt_per_K": {"best conducting": {"300 K": [626, 428, 231, 52], "600 K": [679, 481, 282, 80], "900 K": [704, 505, 306, 101]}, "second": {"300 K": [622, 424, 227, 50], "600 K": [682, 483, 285, 89], "900 K": [718, 520, 322, 127]}, "third": {"300 K": [556, 357, 162, 24], "600 K": [641, 443, 248, 102], "900 K": [710, 512, 316, 152]}}, "conductivity_over_relaxation_time_1e18_per_ohm_m_s": {"300 K": [0.01, 0.1, 0.98, 7.4], "600 K": [0.0077, 0.077, 0.75, 5.6], "900 K": [0.0057, 0.057, 0.56, 4.3]}, "conductivity_over_relaxation_time_by_axis_1e18_per_ohm_m_s": {"best conducting": {"300 K": [0.021, 0.21, 2.1, 16], "600 K": [0.016, 0.16, 1.6, 12], "900 K": [0.012, 0.12, 1.2, 8.9]}, "second": {"300 K": [0.0085, 0.085, 0.83, 6.0], "600 K": [0.0065, 0.065, 0.63, 4.7], "900 K": [0.005, 0.049, 0.48, 3.8]}, "third": {"300 K": [0.00056, 0.0055, 0.046, 0.14], "600 K": [0.00027, 0.0027, 0.025, 0.14], "900 K": [0.00018, 0.0018, 0.017, 0.13]}}, "fermi_level_below_the_valence_band_top_eV": {"300 K": [-0.13, -0.07, -0.01, 0.11], "600 K": [-0.31, -0.19, -0.07, 0.09], "900 K": [-0.51, -0.33, -0.15, 0.06]}, "conductivity_mass_in_electron_masses": {"300 K": [2.8, 2.8, 2.9, 3.8], "600 K": [3.6, 3.7, 3.8, 5.0], "900 K": [4.9, 4.9, 5.1, 6.6]}, "seebeck_mass_in_electron_masses": {"300 K": [2.7, 2.7, 2.6, 1.7], "600 K": [2.1, 2.1, 2.1, 1.4], "900 K": [1.8, 1.8, 1.7, 1.3]}, "highest_power_factor_over_relaxation_time_1e10_W_per_m_K2_s": {"300 K": 5.6, "600 K": 7.5, "900 K": 7.4}, "doping_at_that_power_factor_per_cm3": {"300 K": 2e+20, "600 K": 3e+20, "900 K": 4e+20}, "seebeck_coefficient_at_that_power_factor_microvolt_per_K": {"300 K": 175, "600 K": 190, "900 K": 197}, "gap_of_these_bands_eV": 2.8}, "ground_state": {"method": "r²SCAN+rVV10", "program": "dft", "energy_above_hull_meV_per_atom": 193, "magnetic_order": "none"}, "notes_on_the_results": {"notes": ["The bands have a gap of 2.80 eV, against a gap of 2.97 eV without spin–orbit coupling.", "Within 0.3 eV of their top, the valence bands have maxima at Γ (one valley) and at Γ (one valley, 0.27 eV lower).", "The sums count the calculated bands' states within 1.2 eV of the band edges, with BoltzTraP2's limit on the Fermi function's argument (fd._FD_XMAX) set to 60. For the second set, our script finds the mean squared velocity at each energy in bins of 0.005 meV, on up to eight randomly shifted k-meshes.", "BoltzTraP2 interpolated the bands from 525 k-points that symmetry leaves distinct, and misses further points near the edges by about 1 meV. The crystal's lattice planes lie up to 9.7 Å apart, so each k-point near a band edge was put on a line of 12 across the zone, at right angles to those planes. As a check, the sums were repeated with lines of half as many, and with a Fourier series that is smoother from one line to the next, each time with other random shifts. That changes the given tables of Seebeck coefficients and conductivities by 1% or less, with a coefficient's size taken as at least 86 μV/K and at most 500.", "The values without an axis are for grains of all orientations side by side. In so low a symmetry the axes are the conductivity's principal ones, which are found anew at each doping and temperature. It can conduct under 5% as well along the third as it does at best, so the coefficient there is of little use."]}, "run_times": {"this_property": ["r²SCAN single point, 2 runs (36 atoms): 9 s (24 k-points) and 21 s (90 k-points) on 16 vCPUs (AMD EPYC).", "r²SCAN single point with band energies, 3 runs (36 atoms, 24 k-points): from 16 s (bands at 15 k-points) to 24 s (bands at 110 k-points) on 16 vCPUs (AMD EPYC), summing to 61 s.", "r²SCAN+SOC single point with band energies, 2 runs (36 atoms, 24 k-points): 76 s (bands at 173 k-points) and 1.7 min (bands at 46 k-points) on 16 vCPUs.", "r²SCAN+SOC single point with band energies, 2 runs (36 atoms, 24 k-points, bands at 176 k-points): 5.1 to 11 min each on 16 vCPUs (Intel Xeon).", "BoltzTraP2, band interpolation and Boltzmann transport, 3 runs (36 atoms, 13 bands): from 12 s (264 irreducible k-points) to 14 s (525 irreducible k-points) on 4 vCPUs (Intel Xeon), summing to 39 s.", "BoltzTraP2, band interpolation and search for valleys (36 atoms, 13 bands, 179 irreducible k-points): 3 s on 4 vCPUs (AMD EPYC).", "Together these used 5.6 vCPU-hours."]}}